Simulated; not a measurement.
{"formula": "BaPtAuBi2", "space_group": "P2_1/m", "property": "electric field gradients and quadrupole couplings", "method": {"name": "r²SCAN+rVV10", "program": "dft", "known_error": "These runs use's own PAW data, which differ from the ground state's."}, "notes": ["Spin–orbit coupling is left out, which can move the gradients at and beside Pt, Au and Bi. In our tests it moved some heavy elements' by next to nothing, and Bi's in Bi₂Se₃ by over half.", "We haven't compared a gradient at Pt with measurement, so the known error doesn't cover it."], "caution": "Some of these results are doubtful; see the notes after them.", "structure": {"cell": {"a": 4.98, "b": 4.926, "c": 11.019, "beta": 91.3}, "sites": [["Ba", "2e", 0.2361, 0.25, 0.2463], ["Pt", "2e", 0.2526, 0.25, 0.6183], ["Au", "2e", 0.8022, 0.25, 1.0006], ["Bi", "2e", 0.2933, 0.25, 0.865], ["Bi", "2e", 0.748, 0.25, 0.501]], "relaxed_in": "r²SCAN+rVV10", "starting_structure": "a calculated one from the Open Quantum Materials Database"}, "values": {"sites": {"Ba": {"Vzz_1e21_V_per_m2": 2.13, "asymmetry": 0.51, "isotope": "137Ba", "quadrupole_coupling_size_MHz": 12.1, "highest_NQR_line_MHz": 6.33}, "Pt": {"Vzz_1e21_V_per_m2": -5.4, "asymmetry": 0.17}, "Au": {"Vzz_1e21_V_per_m2": -3.06, "asymmetry": 0.58, "isotope": "197Au", "quadrupole_coupling_size_MHz": 40.5, "highest_NQR_line_MHz": 21.3}, "Bi1": {"Vzz_1e21_V_per_m2": -6.69, "asymmetry": 0.32, "Vzz_axis": "at 40° to its shortest bond (to Pt)", "isotope": "209Bi", "quadrupole_coupling_size_MHz": 68.3, "highest_NQR_line_MHz": 11.3}, "Bi2": {"Vzz_1e21_V_per_m2": -29.2, "asymmetry": 0.14, "Vzz_axis": "at 62° to its shortest bond (to Pt)", "isotope": "209Bi", "quadrupole_coupling_size_MHz": 298, "highest_NQR_line_MHz": 49.6}}}, "ground_state": {"method": "r²SCAN+rVV10", "program": "dft", "energy_above_hull_meV_per_atom": 0, "magnetic_order": "none"}, "notes_on_the_results": {"notes": ["The gradients are for atoms at rest. Vzz is the tensor's principal value of largest size. A coupling is the size of eQVzz/h, for the isotope's tabulated quadrupole moment Q (Stone, IAEA, INDC(NDS)-0833, 2021, and for Bi arXiv:2503.19488). A site's number counts its element's sites in the structure's order.", "By Löwdin's projections in the DFT code, Bi1's p orbital along the axis of Vzz holds 1.19 electrons, and the two across it 1.18 each on average; Bi2's p orbital along the axis of Vzz holds 1.19 electrons, and the two across it 1.02 each on average. These counts move charge from anions to cations, so they compare only between sites with like neighbours, and to about 0.03 electron. In our tests an imbalance of under 0.2 electron followed the gradient poorly.", "The gradient at Pt is what is left of large parts that cancel.", "The gradient at Au is less sure than the known error says. Those of linear gold(I) were 11 to 38% too small, and those of square-planar gold(III) up to 1.9 mm/s off, most of all where the measured one is near zero.", "At Ba, Pt and Au, a coarser mesh of k-points may change the gradient by up to a quarter, or by 0.04 × 10²¹ V/m² where it is small."]}, "run_times": {"this_property": ["r²SCAN+rVV10 single point with electric field gradients (10 atoms, 1,440 k-points): 74 s on 16 vCPUs (Intel Xeon).", "r²SCAN+rVV10 single point with electric field gradients on a coarser k-mesh as a check (10 atoms, 648 k-points): 2.0 min on 4 vCPUs (Intel Xeon).", "r²SCAN+rVV10 single point (10 atoms, 360 k-points): 26 s on 16 vCPUs (AMD EPYC).", "Together these used 35 vCPU-minutes."]}}